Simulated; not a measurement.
{"material": "PbHfO₃/PbZr₀.₇₅Sn₀.₂₅O₃ on PbZr₀.₇₅Sn₀.₂₅O₃(001)", "family": "junctions of perovskite oxides", "design": {"substrate": "PbZr0.75Sn0.25O3", "face": "001", "first": "PbHfO3", "second": "PbZr0.75Sn0.25O3"}, "junction": "PbHfO₃/PbZr₀.₇₅Sn₀.₂₅O₃ on PbZr₀.₇₅Sn₀.₂₅O₃(001)", "structure": "perovskite", "substrate": "PbZr₀.₇₅Sn₀.₂₅O₃", "face": "(001)", "method": {"program": "dft", "version": "0.2.0 for most permittivities and relaxations of superlattices", "settings": "PAW at 520 eV. Each layer is relaxed in r²SCAN as a strained bulk crystal. Its band edges are those of a dielectric-dependent hybrid, which is PBE0 with its share of exact exchange set once to the inverse of the layer's electronic permittivity in r²SCAN. r²SCAN adds the shifts from a finer k-mesh and from spin–orbit coupling. The potentials at the atoms of an r²SCAN superlattice line up the two layers, whose middles are held while the interfaces relax, and the barriers are the mean of its two interfaces'."}, "check_against_measurements": {"summary": "The barrier for holes was compared with five measured junctions (Schafranek et al., 2011; Treske et al., 2015; Baniecki et al., 2017; Kim et al., 2019; Hoffmann et al., 2026), which are too few for a verdict. Two of the five are photoemission values that their authors think 0.3 and 0.4 eV too small, and two more junctions were left out since laboratories disagree. Its mean error was 0.58 eV in a value, more than the measured values' mean size of 0.34 eV, and 0.43 eV in a change between two junctions, which beats predicting no change (0.73 eV) only through one of the five. Two barriers calculated as 1.1 eV were measured as 0.16 and 0.30 eV, and one calculated as −0.54 eV as 0.15 eV. HSE06, which hadn't been chosen beforehand, did better on the same five, with 0.37 eV in a value and 0.16 eV in a change. The barrier for electrons did worse than predicting no change, with a mean error of 1.2 eV on six junctions, whose values were derived from valence offsets and gaps, or from tunnelling fits that their authors call underestimates (Kim et al., 2017 and 2019; Cho et al., 2021). Alloys and the gaps are unchecked.", "properties": {"barrier for holes": {"bar": "missed, with too few cases, an error in a change of 0.43 eV, against a bar of 0.35 and 0.73 for predicting no change, and an error in a value of 0.58 eV, against a bar of 0.17", "least_change_taken_as_resolved": "0.75 eV"}}, "failed": {"barrier for electrons": "an error in a change of 0.83 eV, against a bar of 0.13 and 0.27 for predicting no change"}}, "warnings": "An alloy is one small ordered cell, the interfaces are undoped, and the atoms don't vibrate. Whether a layer could be grown, or would relax its strain, separate or take another structure, is untested. Each bulk layer keeps a centre of inversion, so a ferroelectric is calculated unpolarised. The superlattice's free planes can polarise. In five junctions with a titanate, barring their moves in the plane changed the r²SCAN line-up by up to 0.05 eV. Relaxed in the DFT code's r²SCAN, eleven alloys' lattice constants lay from 0.1% below to 0.8% above the interpolated ones, so an alloy's strains can be out by that much. Two B cations in equal amounts are in rock-salt order, whose gap may be far from a random alloy's. The layers share an AO plane at one interface and a BO₂ plane at the other, and the barriers are the mean of the two. Those planes leave no charge even where the cations' valences differ, so any electron gas is left out.", "definitions": "The barrier for electrons is the second layer's conduction edge less the first's, and that for holes is the first's valence edge less the second's. Of the four methods, the last is the result, and the only one that the check against measurements speaks of. The substrate only sets the lattice in the plane. Strain is positive under tension, against a lattice that in an alloy is interpolated linearly between calculated ones.", "barriers_from_the_first_layer_into_the_second_eV": {"r²SCAN": {"electrons": 0.073, "holes": 0.034}, "HSE06": {"electrons": 0.097, "holes": 0.063}, "dielectric-dependent hybrid": {"electrons": 0.08, "holes": 0.057}, "that hybrid with spin–orbit coupling": {"electrons": 0.119, "holes": 0.057}}, "calculated_alignment": "between straddling and staggered, as one barrier is under 0.1 eV", "layers": [{"material": "PbHfO₃", "is_an_ordered_model_of_an_alloy": false, "strains_along_the_cell_vectors_in_the_plane_percent": [0.17, 0.17], "principal_strains_in_the_plane_percent": [0.17, 0.17], "strain_along_the_growth_percent": -0.26, "mean_bonds_A": {"Hf–O": 2.09}, "mean_B_O_B_angles_degrees": {"in the plane": 159.7, "across the plane": 158.8}, "electronic_permittivity_r2scan": 5.77, "share_of_exact_exchange": 0.173, "orbitals_of_the_edges_r2scan": {"valence": {"O 2p": 0.766, "Pb 6s": 0.225}, "conduction": {"O 2s": 0.15, "O 2p": 0.063, "Hf 5s": 0.01, "Hf 6s": 0.007, "Hf 5d": 0.068, "Pb 6p": 0.702}}, "gap_eV": {"r²SCAN": 3.06, "HSE06": 3.63, "dielectric-dependent hybrid": 3.778, "that hybrid with spin–orbit coupling": 3.424}, "structure_before_relaxing_A": {"symbols": ["O", "O", "O", "O", "O", "O", "O", "O", "O", "O", "O", "O", "Hf", "Hf", "Hf", "Hf", "Pb", "Pb", "Pb", "Pb"], "cell": [[5.824, 0.0, 0.0], [0.0, 5.824, 0.0], [0.0, 0.0, 8.213527]], "positions": [[1.3104, 1.6016, -0.205344], [4.2224, 1.3104, 0.205344], [1.6016, 4.5136, -0.205344], [4.5136, 4.2224, 0.205344], [0.291192, 0.0, 2.053382], [2.620808, 2.912, 2.053382], [1.3104, 1.6016, 4.312107], [4.2224, 1.3104, 3.901419], [1.6016, 4.5136, 4.312107], [4.5136, 4.2224, 3.901419], [-0.291192, 0.0, 6.160145], [3.203192, 2.912, 6.160145], [0.0, 0.0, 0.0], [2.912, 2.912, 0.0], [0.0, 0.0, 4.106763], [2.912, 2.912, 4.106763], [2.912, 0.0, 2.053382], [0.0, 2.912, 2.053382], [2.912, 0.0, 6.160145], [0.0, 2.912, 6.160145]]}, "structure_after_relaxing_A": {"symbols": ["O", "O", "O", "O", "O", "O", "O", "O", "O", "O", "O", "O", "Hf", "Hf", "Hf", "Hf", "Pb", "Pb", "Pb", "Pb"], "cell": [[5.824, 0.0, 0.0], [0.0, 5.824, 0.0], [0.0, 0.0, 8.200934]], "positions": [[1.29718, 1.613424, 7.907801], [4.20918, 1.298576, 0.293133], [1.61482, 4.525424, 7.907801], [4.52682, 4.210576, 0.293133], [0.381736, 0.031834, 2.050234], [2.530264, 2.943834, 2.050234], [1.29718, 1.613424, 4.3936], [4.20918, 1.298576, 3.807334], [1.61482, 4.525424, 4.3936], [4.52682, 4.210576, 3.807334], [5.442264, -0.031834, 6.150701], [3.293736, 2.880166, 6.150701], [0.0, 0.0, 0.0], [2.912, 2.912, 0.0], [0.0, 0.0, 4.100467], [2.912, 2.912, 4.100467], [2.959165, -0.053093, 2.050234], [-0.047165, 2.858907, 2.050234], [2.864835, 0.053093, 6.150701], [0.047165, 2.965093, 6.150701]]}}, {"material": "PbZr₀.₇₅Sn₀.₂₅O₃", "is_an_ordered_model_of_an_alloy": true, "strains_along_the_cell_vectors_in_the_plane_percent": [0.0, 0.0], "principal_strains_in_the_plane_percent": [0.0, 0.0], "strain_along_the_growth_percent": -0.07, "mean_bonds_A": {"Zr–O": 2.102, "Sn–O": 2.074}, "mean_B_O_B_angles_degrees": {"in the plane": 158.6, "across the plane": 158.7}, "electronic_permittivity_r2scan": 5.82, "share_of_exact_exchange": 0.172, "orbitals_of_the_edges_r2scan": {"valence": {"O 2p": 0.756, "Pb 6s": 0.234}, "conduction": {"O 2s": 0.207, "O 2p": 0.083, "Zr 5s": 0.013, "Zr 4d": 0.123, "Sn 5s": 0.063, "Pb 6p": 0.506}}, "gap_eV": {"r²SCAN": 3.167, "HSE06": 3.79, "dielectric-dependent hybrid": 3.916, "that hybrid with spin–orbit coupling": 3.6}, "structure_before_relaxing_A": {"symbols": ["O", "O", "O", "O", "O", "O", "O", "O", "O", "O", "O", "O", "Zr", "Zr", "Zr", "Sn", "Pb", "Pb", "Pb", "Pb"], "cell": [[5.824, 0.0, 0.0], [0.0, 5.824, 0.0], [0.0, 0.0, 8.236]], "positions": [[1.3104, 1.6016, -0.205909], [4.2224, 1.3104, 0.205909], [1.6016, 4.5136, -0.205909], [4.5136, 4.2224, 0.205909], [0.291187, 0.0, 2.059], [2.620813, 2.912, 2.059], [1.3104, 1.6016, 4.323909], [4.2224, 1.3104, 3.912091], [1.6016, 4.5136, 4.323909], [4.5136, 4.2224, 3.912091], [-0.291187, 0.0, 6.177], [3.203187, 2.912, 6.177], [0.0, 0.0, 0.0], [2.912, 2.912, 0.0], [0.0, 0.0, 4.118], [2.912, 2.912, 4.118], [2.912, 0.0, 2.059], [0.0, 2.912, 2.059], [2.912, 0.0, 6.177], [0.0, 2.912, 6.177]]}, "structure_after_relaxing_A": {"symbols": ["O", "O", "O", "O", "O", "O", "O", "O", "O", "O", "O", "O", "Zr", "Zr", "Zr", "Sn", "Pb", "Pb", "Pb", "Pb"], "cell": [[5.824, 0.0, 0.0], [0.0, 5.824, 0.0], [0.002692, -0.005853, 8.229837]], "positions": [[1.229408, 1.679616, 7.95072], [4.139786, 1.230312, 0.28419], [1.686906, 4.587835, 7.945647], [4.597283, 4.138531, 0.279117], [0.384905, 0.034073, 2.059483], [2.528073, 2.953161, 2.074018], [1.339553, 1.591384, 4.416077], [4.223723, 1.333445, 3.817416], [1.602968, 4.484702, 4.412421], [4.487139, 4.226763, 3.81376], [5.441786, -0.039926, 6.170354], [3.298619, 2.864986, 6.155819], [0.0, 0.0, -0.0], [2.912, 2.912, 0.0], [0.001346, -0.002927, 4.114919], [2.913346, 2.909073, 4.114919], [2.944706, -0.071056, 2.078609], [-0.039963, 2.846405, 2.071932], [2.881986, 0.065203, 6.151228], [0.042655, 2.971741, 6.157905]]}}], "superlattice": {"thicknesses_A": {"PbHfO₃": 22.6, "PbZr₀.₇₅Sn₀.₂₅O₃": 26.7}, "atoms_held": [1, 3, 6, 8, 11, 14, 17, 20, 23, 26, 29, 31, 34, 36, 39, 42, 45, 48, 51, 53, 56, 59, 63, 66, 70, 73, 76, 79, 82, 85, 89, 92, 95, 98, 102, 105, 108, 111, 115, 118], "structure_before_relaxing_A": {"symbols": ["O", "O", "O", "O", "O", "O", "O", "O", "O", "O", "O", "O", "O", "O", "O", "O", "O", "O", "O", "O", "O", "O", "O", "O", "O", "O", "O", "O", "O", "O", "O", "O", "O", "Hf", "Hf", "Hf", "Hf", "Hf", "Hf", "Hf", "Hf", "Hf", "Hf", "Hf", "Pb", "Pb", "Pb", "Pb", "Pb", "Pb", "Pb", "Pb", "Pb", "Pb", "Pb", "O", "O", "O", "O", "O", "O", "O", "O", "O", "O", "O", "O", "O", "O", "O", "O", "O", "O", "O", "O", "O", "O", "O", "O", "O", "O", "O", "O", "O", "O", "O", "O", "O", "O", "O", "O", "O", "O", "O", "Zr", "Zr", "Zr", "Zr", "Zr", "Zr", "Zr", "Zr", "Zr", "Zr", "Sn", "Sn", "Sn", "Pb", "Pb", "Pb", "Pb", "Pb", "Pb", "Pb", "Pb", "Pb", "Pb", "Pb", "Pb", "Pb"], "cell": [[5.824, 0.0, 0.0], [0.0, 5.824, 0.0], [0.008749, -0.019022, 49.299539]], "positions": [[1.305929, 1.594402, 49.006406], [1.29718, 1.613424, 7.907801], [1.29718, 1.613424, 16.108735], [4.20918, 1.298576, 8.494067], [4.20918, 1.298576, 16.695001], [1.623569, 4.506402, 49.006406], [1.61482, 4.525424, 7.907801], [1.61482, 4.525424, 16.108735], [4.52682, 4.210576, 8.494067], [4.52682, 4.210576, 16.695001], [0.381736, 0.031834, 2.050234], [0.381736, 0.031834, 10.251168], [0.381736, 0.031834, 18.452102], [2.530264, 2.943834, 2.050234], [2.530264, 2.943834, 10.251168], [2.530264, 2.943834, 18.452102], [1.29718, 1.613424, 4.3936], [1.29718, 1.613424, 12.594534], [1.29718, 1.613424, 20.795468], [4.20918, 1.298576, 3.807334], [4.20918, 1.298576, 12.008268], [4.20918, 1.298576, 20.209202], [1.61482, 4.525424, 4.3936], [1.61482, 4.525424, 12.594534], [1.61482, 4.525424, 20.795468], [4.52682, 4.210576, 3.807334], [4.52682, 4.210576, 12.008268], [4.52682, 4.210576, 20.209202], [5.442264, 5.792166, 6.150701], [5.442264, 5.792166, 14.351635], [3.293736, 2.880166, 6.150701], [3.293736, 2.880166, 14.351635], [3.293736, 2.880166, 22.552569], [0.0, 0.0, -0.0], [5.824, 0.0, 8.200934], [5.824, 0.0, 16.401868], [2.912, 2.912, 8.200934], [2.912, 2.912, 16.401868], [5.824, 0.0, 4.100467], [5.824, 0.0, 12.301401], [5.824, 0.0, 20.502335], [2.912, 2.912, 4.100467], [2.912, 2.912, 12.301401], [2.912, 2.912, 20.502335], [2.959165, 5.770907, 2.050234], [2.959165, 5.770907, 10.251168], [2.959165, 5.770907, 18.452102], [5.776835, 2.858907, 2.050234], [5.776835, 2.858907, 10.251168], [5.776835, 2.858907, 18.452102], [2.864835, 0.053093, 6.150701], [2.864835, 0.053093, 14.351635], [0.047165, 2.965093, 6.150701], [0.047165, 2.965093, 14.351635], [0.047165, 2.965093, 22.552569], [1.227389, 1.684006, 24.330911], [1.230081, 1.678153, 32.560748], [1.232773, 1.6723, 40.790585], [4.140459, 1.228849, 24.894218], [4.143151, 1.222996, 33.124055], [4.145843, 1.217143, 41.353892], [4.139786, 1.230312, 0.28419], [1.684887, 4.592225, 24.325838], [1.687579, 4.586372, 32.555675], [1.690271, 4.580519, 40.785512], [4.597956, 4.137068, 24.889145], [4.600648, 4.131215, 33.118982], [4.60334, 4.125362, 41.348819], [4.597283, 4.138531, 0.279117], [0.385578, 0.03261, 26.669511], [0.38827, 0.026757, 34.899348], [0.390962, 0.020904, 43.129185], [2.528746, 2.951698, 26.684046], [2.531438, 2.945845, 34.913883], [2.53413, 2.939992, 43.14372], [1.340226, 1.589921, 29.026105], [1.342918, 1.584068, 37.255942], [1.34561, 1.578215, 45.485779], [4.224396, 1.331982, 28.427444], [4.227088, 1.326129, 36.657281], [4.22978, 1.320276, 44.887118], [1.603641, 4.483239, 29.022449], [1.606333, 4.477386, 37.252286], [1.609025, 4.471533, 45.482123], [4.487812, 4.2253, 28.423788], [4.490504, 4.219447, 36.653625], [4.493196, 4.213594, 44.883462], [5.439767, 5.788464, 22.550545], [5.442459, 5.782611, 30.780382], [5.445151, 5.776758, 39.010219], [5.447843, 5.770905, 47.240056], [3.299292, 2.863523, 30.765847], [3.301984, 2.85767, 38.995684], [3.304676, 2.851817, 47.225521], [5.824673, -0.001463, 24.610028], [5.827365, -0.007316, 32.839865], [5.830057, -0.013169, 41.069702], [2.912673, 2.910537, 24.610028], [2.915365, 2.904684, 32.839865], [2.918057, 2.898831, 41.069702], [2.912, 2.912, -0.0], [5.826019, -0.00439, 28.724947], [5.828711, -0.010243, 36.954784], [5.831403, -0.016096, 45.184621], [2.914019, 2.90761, 28.724947], [2.916711, 2.901757, 36.954784], [2.919403, 2.895904, 45.184621], [2.945379, 5.751481, 26.688637], [2.948071, 5.745628, 34.918474], [2.950763, 5.739775, 43.148311], [5.78471, 2.844942, 26.68196], [5.787402, 2.839089, 34.911797], [5.790094, 2.833236, 43.141634], [2.879967, 0.069593, 22.531419], [2.882659, 0.06374, 30.761256], [2.885351, 0.057887, 38.991093], [2.888043, 0.052034, 47.22093], [0.043328, 2.970278, 30.767933], [0.04602, 2.964425, 38.99777], [0.048712, 2.958572, 47.227607]]}, "structure_after_relaxing_A": {"symbols": ["O", "O", "O", "O", "O", "O", "O", "O", "O", "O", "O", "O", "O", "O", "O", "O", "O", "O", "O", "O", "O", "O", "O", "O", "O", "O", "O", "O", "O", "O", "O", "O", "O", "Hf", "Hf", "Hf", "Hf", "Hf", "Hf", "Hf", "Hf", "Hf", "Hf", "Hf", "Pb", "Pb", "Pb", "Pb", "Pb", "Pb", "Pb", "Pb", "Pb", "Pb", "Pb", "O", "O", "O", "O", "O", "O", "O", "O", "O", "O", "O", "O", "O", "O", "O", "O", "O", "O", "O", "O", "O", "O", "O", "O", "O", "O", "O", "O", "O", "O", "O", "O", "O", "O", "O", "O", "O", "O", "O", "Zr", "Zr", "Zr", "Zr", "Zr", "Zr", "Zr", "Zr", "Zr", "Zr", "Sn", "Sn", "Sn", "Pb", "Pb", "Pb", "Pb", "Pb", "Pb", "Pb", "Pb", "Pb", "Pb", "Pb", "Pb", "Pb"], "cell": [[5.824, 0.0, 0.0], [0.0, 5.824, 0.0], [0.008749, -0.019022, 49.299539]], "positions": [[1.223611, 1.654874, 49.049908], [1.29718, 1.613424, 7.907801], [1.310657, 1.603039, 16.123625], [4.20918, 1.298576, 8.494067], [4.219383, 1.305919, 16.679856], [1.636997, 4.546809, 49.056936], [1.61482, 4.525424, 7.907801], [1.623306, 4.529137, 16.099161], [4.52682, 4.210576, 8.494067], [4.529898, 4.210237, 16.672341], [0.310488, 0.173133, 2.046462], [0.381736, 0.031834, 10.251168], [0.385382, -0.117878, 18.443225], [2.53054, 2.778411, 2.051493], [2.530264, 2.943834, 10.251168], [2.579846, 3.06094, 18.44934], [1.285621, 1.614573, 4.390039], [1.29718, 1.613424, 12.594534], [1.333077, 1.583139, 20.734847], [4.194174, 1.2963, 3.830784], [4.20918, 1.298576, 12.008268], [4.247516, 1.324662, 20.247194], [1.579757, 4.500766, 4.365032], [1.61482, 4.525424, 12.594534], [1.635709, 4.529359, 20.762905], [4.501048, 4.230869, 3.848381], [4.52682, 4.210576, 12.008268], [4.543021, 4.205707, 20.221299], [5.43388, 5.877085, 6.153963], [5.442264, 5.792166, 14.351635], [3.265121, 2.799185, 6.14933], [3.293736, 2.880166, 14.351635], [3.292136, 3.04579, 22.551326], [0.010148, -0.03772, -0.003743], [5.824, 0.0, 8.200934], [5.812814, 0.021086, 16.392459], [2.912, 2.912, 8.200934], [2.914195, 2.895207, 16.390629], [5.817363, -0.026704, 4.114335], [5.824, 0.0, 12.301401], [5.824844, 0.04021, 20.480615], [2.929668, 2.949512, 4.106778], [2.912, 2.912, 12.301401], [2.89501, 2.86933, 20.493889], [2.980614, 5.949187, 2.049464], [2.959165, 5.770907, 10.251168], [2.896018, 5.648604, 18.454662], [5.879201, 2.71668, 2.036535], [5.776835, 2.858907, 10.251168], [5.744199, 3.007246, 18.455148], [2.892301, 0.133475, 6.140875], [2.864835, 0.053093, 14.351635], [0.076606, 2.892041, 6.139052], [0.047165, 2.965093, 14.351635], [-0.070439, 3.125627, 22.554482], [1.252409, 1.665259, 24.382836], [1.230081, 1.678153, 32.560748], [1.208638, 1.686956, 40.802433], [4.159472, 1.233865, 24.855877], [4.143151, 1.222996, 33.124055], [4.128367, 1.204239, 41.328286], [4.139676, 1.240786, 0.239467], [1.71728, 4.604933, 24.371817], [1.687579, 4.586372, 32.555675], [1.677256, 4.574541, 40.790094], [4.631669, 4.117173, 24.851344], [4.600648, 4.131215, 33.118982], [4.59536, 4.126072, 41.335944], [4.55236, 4.190864, 0.224176], [0.378627, -0.167491, 26.673514], [0.38827, 0.026757, 34.899348], [0.335806, 0.140613, 43.132064], [2.594708, 3.073936, 26.694445], [2.531438, 2.945845, 34.913883], [2.527766, 2.821944, 43.134596], [1.380027, 1.565953, 28.990776], [1.342918, 1.584068, 37.255942], [1.324245, 1.581018, 45.456381], [4.250438, 1.35514, 28.477279], [4.227088, 1.326129, 36.657281], [4.199678, 1.30051, 44.901414], [1.619055, 4.489579, 29.030471], [1.606333, 4.477386, 37.252286], [1.582117, 4.446614, 45.420699], [4.499771, 4.229337, 28.447613], [4.490504, 4.219447, 36.653625], [4.453011, 4.23657, 44.936536], [5.51667, 5.638846, 22.545592], [5.469798, 5.691611, 30.778146], [5.445151, 5.776758, 39.010219], [5.460946, 5.96708, 47.245184], [3.310455, 2.924217, 30.775463], [3.301984, 2.85767, 38.995684], [3.230811, 2.723233, 47.215367], [5.814944, 0.046031, 24.612297], [5.827365, -0.007316, 32.839865], [5.827012, -0.035323, 41.060542], [2.901685, 2.868292, 24.61982], [2.915365, 2.904684, 32.839865], [2.930306, 2.912185, 41.06296], [2.920744, 2.965391, -0.01184], [5.809982, 0.057811, 28.729965], [5.828711, -0.010243, 36.954784], [5.843834, -0.091408, 45.187323], [2.922774, 2.905023, 28.741953], [2.916711, 2.901757, 36.954784], [2.915121, 2.904484, 45.169246], [2.862288, 5.634911, 26.685518], [2.948071, 5.745628, 34.918474], [2.989036, 5.850247, 43.161872], [5.764852, 3.049506, 26.690843], [5.787402, 2.839089, 34.911797], [5.867318, 2.694673, 43.134433], [2.842781, -0.121036, 22.537803], [2.853644, 0.016784, 30.751643], [2.885351, 0.057887, 38.991093], [2.979413, 0.18476, 47.22058], [0.013923, 3.064522, 30.766583], [0.04602, 2.964425, 38.99777], [0.079985, 2.75061, 47.22174]]}}, "run_times": ["r²SCAN relaxation of a strained layer in the DFT code, 4 runs (20 atoms): 70 to 107 s each on 16 vCPUs (Intel Xeon).", "r²SCAN bands and permittivity of a strained layer in the DFT code, 2 runs (20 atoms): 159 to 182 s each on 16 vCPUs (Intel Xeon).", "r²SCAN, HSE06, dielectric-dependent hybrid and spin–orbit levels of a strained layer in the DFT code, 2 runs (20 atoms): 189 to 244 s each on 16 vCPUs (AMD EPYC, Intel Xeon).", "r²SCAN relaxation of the superlattice (120 atoms): 732 s on 16 vCPUs (Intel Xeon)."]}